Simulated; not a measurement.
{"formula": "Bi2O2Se", "space_group": "I4/mmm", "property": "large polarons", "method": {"name": "r²SCAN, by Fröhlich's model and Feynman's solution of it, from the band masses, the Born charges and the vibrations at Γ", "program": "dft", "known_error": "In our tests on six simple semiconductors and halides, the electrons' coupling lay within 20% of the value that follows from measurements in five (listed by Devreese, arXiv:cond-mat/0004497) and was half of it in CuCl (whose measured phonon we took from memory), and holes, edges of d or f bands and compounds of Pb, Bi or Po weren't tested."}, "notes": ["Spin–orbit coupling is left out. Where an edge is made of the levels of Bi or Se, other than s levels, it can change that carrier's mass severalfold, and the other values change with the mass.", "Masses are in electron masses, at the polar phonons' energy from each band edge, and α is the Fröhlich coupling. The model leaves out short-range forces, which can trap a carrier whatever its α.", "Here k is in the reciprocal vectors of the cell that is given.", "The remaining notes are on the crystal's structure and ground state.", "Without spin–orbit coupling, the gap in r²SCAN of a compound of Pb, Bi or Po can be far wider than the real one, as it is in PbTe and Bi₂Te₃.", "With spin–orbit coupling a gap in r²SCAN is usually too narrow, so it needn't be nearer the real one than the gap without."], "caution": "Some of these results are doubtful; see the notes after them.", "structure": {"cell": {"a": 3.893, "c": 12.287}, "sites": [["Bi", "4e", 0, 0, 0.3524], ["O", "4d", 0, 0.5, 0.25], ["Se", "2a", 0, 0, 0]], "relaxed_in": "r²SCAN", "starting_structure": "a calculated one from the Materials Project"}, "values": {"electron_frohlich_coupling": 0.875, "electron_polaron_binding_meV": 29, "electron_polaron_mass_m_e": 0.22, "hole_frohlich_coupling": null, "hole_polaron_binding_meV": null, "hole_polaron_mass_m_e": null, "mean_longitudinal_polar_phonon_meV": 33}, "ground_state": {"method": "r²SCAN", "program": "dft", "energy_above_hull_meV_per_atom": 0, "magnetic_order": "none"}, "notes_on_the_results": {"notes": ["ε∞ is 10.96 and ε₀ is too large to be sure of, and 1/ε∞ − 1/ε₀, as a mean over directions, is 0.0905. The longitudinal polar modes that screen most lie between 15 and 60 meV. One mean stands for them only roughly.", "Electrons, at Γ: the conductivity mass is 0.19, and α uses ⟨√m⟩² = 0.20. Summed over the polar modes, α is 0.88, and with a mean phonon of 33 meV the length √(ħ/2mω) is 24.1 Å. The polaron is bound by 29.0 meV, and its mass is 0.22.", "Holes, at the zone-boundary point k = (0.5, 0, 0.5): by our interpolation, one of their bands is flat, or curves the other way, in some direction, so no mass is given, and the model isn't applied.", "Each band within 0.12 eV of an edge is calculated out to 0.4 Å⁻¹ from it, and interpolated smoothly between the calculated directions. The conductivity mass is from the carriers' mean squared speed in those bands, by Boltzmann's weights. Their kT is set to two fifths of the phonons' energy, so that a parabolic band's current would be carried at that energy.", "For the coupling and the range of masses, a band is taken as a parabola in each direction, which understates α and the polaron's mass where it flattens further out. Where it doesn't reach the phonons' energy, the parabola is fitted where it comes nearest to that, and is rough. In the coupling, a split-off band counts by its Boltzmann factor at 300 K, or is left out if it's over 0.04 eV away and flat in some direction. A polaron's mass is the conductivity mass times the factor that Feynman's whole solution gives for the ellipsoid that best fits its band.", "The lowest vibration at Γ, at 17 cm⁻¹, is too near zero to tell whether the crystal would distort.", "With so narrow a calculated gap, ε∞ and a light band's mass can be far off, and the polarons' values with them."]}, "run_times": {"this_property": ["r²SCAN DFPT Γ-point phonons, permittivity and Born charges with their ground state (5 atoms, 147 k-points, 384-point k-mesh for the field's response in a reduced basis): 3.2 min on 4 vCPUs (AMD EPYC).", "r²SCAN DFPT Γ-point phonons, permittivity and Born charges with their ground state (5 atoms, 800 k-points, 1,600-point k-mesh for the field's response in a reduced basis): 2.8 min on 16 vCPUs (AMD EPYC).", "r²SCAN single point with band energies, 3 runs (5 atoms, 243 k-points): from 6 s (bands at 49 k-points) to 13 s (bands at 169 k-points) on 4 vCPUs (Intel Xeon), summing to 27 s.", "Together these used 59 vCPU-minutes."]}}